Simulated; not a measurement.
{"formula": "Ag3O2(CO3)2", "space_group": "P2_1/c", "property": "dielectric response", "method": {"name": "PBEsol+U (U = 5 eV on Ag) perturbation theory, at 0 K, in its magnetic order", "program": "dft", "known_error": "In our tests of PBEsol on magnetic insulators, nearly all with a U, the electronic permittivity was typically 17% above the measured one (17 crystals, whose mean errors ran from 5 to 40%), and the static one typically 15% off, mostly too high, and at worst by about 43% (19, many measured at room temperature), but no tested crystal had a moment on a 4d or 5d metal."}, "notes": ["The indices and the reflectance, at normal incidence, hold well below the gap and above the vibrations, and the polarisability is by Clausius and Mossotti's relation. A single permittivity is a mean over directions, and the single index and the reflectance follow from the mean electronic permittivity. The principal indices are listed lowest first, and the birefringence is their spread.", "Tensors have x along a and y in the plane of a and b, and a Born tensor is that of the atom at its site's listed position, with a row for each direction of the field. An element's sites are numbered in the structure's order.", "The listed frequencies are harmonic, at Γ and transverse, with each degenerate set given once. Stability away from Γ wasn't calculated.", "The remaining notes are on the crystal's structure and ground state.", "r²SCAN can choose the wrong magnetic order, or give one to a crystal that really has none."], "caution": "Some of these results are doubtful; see the notes after them.", "values": {"static_permittivity": null, "electronic_permittivity": 13.3, "ionic_permittivity": null, "refractive_index": 3.64, "principal_refractive_indices": [2.754, 3.576, 4.409], "birefringence": 1.654, "reflectance_below_the_gap": 0.324, "electronic_polarisability_Å3_per_formula_unit": 33.8, "static_permittivity_tensor": null, "electronic_permittivity_tensor": [[12.9, 0, 5.9], [0, 12.8, 0], [5.9, 0, 14.1]], "born_charges_e": [{"site": "Ag1", "mean": 2.55, "tensor": [[2.06, -0.52, -0.79], [1.1, 3.4, -1.53], [0.19, 0.52, 2.18]]}, {"site": "Ag2", "mean": 1.61, "tensor": [[1.33, 0.41, -0.7], [0.18, 2.36, -0.06], [0.06, -0.35, 1.13]]}, {"site": "C", "mean": 3.36, "tensor": [[1.99, 1.34, 5.57], [1.03, 1.47, 2.65], [-3.75, -1.44, 6.61]]}, {"site": "O1", "mean": -0.06, "tensor": [[1.23, 0.11, 1.48], [0.98, -2.7, -0.98], [1.61, 0.09, 1.27]]}, {"site": "O2", "mean": -1.57, "tensor": [[-2.12, -1.11, -0.88], [-0.88, -0.75, -0.3], [1.24, 0.69, -1.85]]}, {"site": "O3", "mean": -2.16, "tensor": [[-0.75, -1.16, -2.31], [-0.22, -0.74, -0.82], [1.69, -0.54, -4.99]]}, {"site": "O4", "mean": -2.45, "tensor": [[-2.72, 2.03, -2.76], [0.91, -1.35, 1.68], [-0.94, 1.38, -3.27]]}], "infrared_active_frequencies_cm-1": [41, 43, 70, 74, 100, 113, 116, 121, 146, 156, 171, 181, 192, 207, 220, 224, 248, 277, 285, 366, 375, 382, 408, 430, 452, 545, 549, 688, 690, 719, 719, 758, 760, 1069, 1070, 1345, 1353, 1390, 1435], "permittivity_that_each_adds": null, "other_optical_frequencies_cm-1": [67, 91, 106, 107, 115, 128, 134, 162, 167, 185, 190, 194, 247, 254, 268, 306, 338, 339, 361, 375, 436, 447, 515, 515, 684, 686, 695, 695, 758, 760, 1065, 1066, 1385, 1388, 1438, 1493], "highest_polar_longitudinal_frequency_cm-1": 1486}, "structure": {"cell": {"a": 5.149, "b": 5.999, "c": 11.204, "beta": 91.95}, "sites": [["Ag", "2a", 0, 0, 0], ["Ag", "4e", 0.2441, 0.0081, 0.5908], ["C", "4e", 0.3274, 0.6842, 0.3202], ["O", "4e", 0.0711, 0.1845, 0.4553], ["O", "4e", 0.1099, 0.5799, 0.3321], ["O", "4e", 0.4155, 0.7062, 0.2161], ["O", "4e", 0.4494, 0.7378, 0.9124]], "relaxed_in": "r²SCAN", "starting_structure": "a guess, made by putting other elements into another crystal's structure, and relaxing or resizing it with learned potentials"}, "ground_state": {"method": "r²SCAN", "program": "dft", "energy_above_hull_meV_per_atom": 55, "magnetic_order": "antiferromagnetic"}, "notes_on_the_results": {"notes": ["In PBEsol+U (U = 5 eV on Ag), a Born tensor on C differs from its transpose by over 8 e, as in very few of our runs. So the electrons may be near an instability, and these values far off.", "In r²SCAN the gap is under 0.3 eV, so the crystal was relaxed again in PBEsol+U, with a U of 5 eV on Ag. These results are for that crystal, and the structure that is given is the one from which it began. The new cell is 1.9% larger, and its gap on the k-mesh is 0.25 eV.", "The least direct gap is only 0.41 eV in PBEsol+U, whose gaps are usually too narrow, so the electronic permittivity and the figures that grow with it may be too large. In our tests r²SCAN's ε∞ was 7% above measurement in GaAs, but 29% in Cu₂O, whose band edge has d states.", "The static permittivity is too unsure to count as a result. A polar vibration, at 43 cm⁻¹, is too near zero to tell whether the crystal would distort, since for such a vibration a real frequency under 60 cm⁻¹ can't be told from an imaginary one. As calculated, the static permittivity would be 15.9 along b, and from 9.92 to 105 in the plane of a and c, with a mean of 43.6. The polar vibrations' mean frequency, weighted by what each adds and taken over inverse squares, is only roughly 64 cm⁻¹.", "The lowest optical vibration's kinetic energy is 77% Ag and 21% O, and the highest one's 71% C and 29% O.", "With so narrow a gap the electronic permittivity can be far off.", "The structure's symmetry forbids piezoelectricity.", "The remaining notes are on the crystal's structure and ground state.", "In r²SCAN, a gap as narrow as this crystal's is often half the real one, or less."]}, "run_times": {"this_property": ["PBEsol+U single point, 3 runs (52 atoms, spin-polarised): from 6 s (16 k-points) to 49 s (60 k-points) on 16 vCPUs, summing to 86 s.", "PBEsol+U relaxation (52 atoms, 32 k-points, spin-polarised, 8 steps): 49 s on 16 vCPUs (Intel Xeon).", "PBEsol+U single point with band energies, 3 runs (52 atoms, 60 k-points, spin-polarised): from 46 s (bands at 15 k-points) to 4.4 min (bands at 86 k-points) on 16 vCPUs (Intel Xeon), summing to 7.8 min.", "PBEsol+U DFPT Γ-point phonons, permittivity and Born charges with their ground state (52 atoms, 60 k-points, spin-polarised): 9.0 h on 32 vCPUs (Intel Xeon).", "Together these used 289 vCPU-hours."]}}